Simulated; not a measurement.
{"formula": "CsTbCdSe3", "space_group": "Cmcm", "property": "relaxed structure and ground state", "method": {"name": "r²SCAN+rVV10", "program": "our DFT code", "in_general": "The crystal is relaxed with density functional theory in our DFT code, a plane-wave PAW code, using r²SCAN+rVV10, with spin. That is r²SCAN, a meta-GGA functional, with the nonlocal rVV10 term for dispersion forces. DFT starts from a learned potential's guess (PET-MAD or PET-OMat) where that lies near the starting structure, and from the starting structure too where the guess goes far. A few collinear magnetic orders are tried wherever a moment survives, and the relaxation keeps the starting symmetry unless such an order lowers it. All this is at 0 K, for perfectly ordered crystals, without zero-point energy, spin–orbit coupling or a Hubbard U.", "caveats": ["Holding 4f in the core leaves false steps in formation energy. Beyond La's own error against measurement, our sesquioxides in plain r²SCAN are bound too weakly by 0.4 eV for each Pr, 0.25 for Nd and 0.1 for Sm, and too strongly by up to 0.1 for Tb to Er and 0.2 for Tm.", "The steps are smaller in alloys. The energy above competing phases mostly cancels these steps. A frozen 4f shell overstates the lanthanides' contraction. In our r²SCAN tests against measured cells, insulators' volumes were typically 2% too large with Pr or Nd and 1 to 2% too small with Dy to Tm, against 0.5% too large with Y, La or Lu.", "Our PAW files hold the 4f electrons of Tb in the core, as those of a trivalent ion, so its 4f moments and levels are left out unless a method treats that shell by name."]}, "notes": ["Tb is calculated as trivalent, with its 4f electrons held in the core, so their moment and levels are left out. Its PAW file is pslibrary's, regenerated by Quantum ESPRESSO 7.5's atomic code with an added f projector that was set by agreement with VASP.", "Holding 4f in the core leaves false steps in formation energy. Beyond La's own error against measurement, our sesquioxides in plain r²SCAN are bound too weakly by 0.4 eV for each Pr, 0.25 for Nd and 0.1 for Sm, and too strongly by up to 0.1 for Tb to Er and 0.2 for Tm. Gd's and Lu's, with 4f in the valence, are 0.15 and 0.2 too weak on that scale. The steps are smaller in alloys. The energy above competing phases mostly cancels these steps. A frozen 4f shell overstates the lanthanides' contraction. In our r²SCAN tests against measured cells, insulators' volumes were typically 2% too large with Pr or Nd and 1 to 2% too small with Dy to Tm, against 0.5% too large with Y, La or Lu."], "values": {"volume_Å3_per_atom": 31.1, "density_g_per_cm3": 5.7, "band_gap_eV": 2.61, "least_direct_gap_eV": 2.64, "magnetic_order_without_4f_moments": "none"}, "structure": {"cell": {"a": 4.254, "b": 15.818, "c": 11.094}, "sites": [["Cs", "4c", 0, 0.257, 0.25], ["Tb", "4a", 0, 0, 0], ["Cd", "4c", 0, 0.5427, 0.25], ["Se", "4c", 0, 0.9405, 0.25], ["Se", "8f", 0, 0.3787, 0.5449]], "relaxed_in": "r²SCAN+rVV10", "starting_structure": "a measured one from the Crystallography Open Database", "before_relaxation": {"space_group": "Cmcm", "cell": {"a": 4.261, "b": 15.832, "c": 11.11}, "sites": [["Cs", "4c", 0, 0.2574, 0.25], ["Tb", "4a", 0, 0, 0], ["Cd", "4c", 0, 0.5416, 0.25], ["Se", "4c", 0, 0.9402, 0.25], ["Se", "8f", 0, 0.3793, 0.546]]}}, "measured": ["Measured at 153 K: a = 4.261 Å, b = 15.832 Å and c = 11.110 Å (Mitchell et al., Inorganic Chemistry, 2003; COD 4313793). The relaxed volume is 0.4% smaller. In the measured cell, the relaxed fractional coordinates put every atom within 0.02 Å of its measured place."], "notes_on_the_results": {"notes": ["Relaxed CsTbCdSe₃: space group Cmcm, 12 atoms in the primitive cell, 31.10 Å³ per atom, 5.70 g/cm³", "Neighbours: Cs has 8 Se (2 at 3.60, 4 at 3.78 and 2 at 3.80 Å). Tb has 6 Se (4 at 2.91 and 2 at 2.93 Å) [TbSe₆ octahedron, angles 86 to 94°]. Cd has 4 Se (2 at 2.59 and 2 at 2.67 Å) [CdSe₄ tetrahedron, angles 105 to 123°]. Se1 has 2 Cd at 2.67 Å, 2 Tb at 2.93 Å and 2 Cs at 3.60 Å. Se2 has 1 Cd at 2.59 Å, 2 Tb at 2.91 Å and 3 Cs (2 at 3.78 and 1 at 3.80 Å). The shortest Tb–Cd distance is 3.56 Å.", "Formation energy: −1.615 eV per atom, from bcc Cs (space group Im-3m), hcp Tb (space group P6_3/mmc; taken without spin, though weak 5d moments would lower it by about 20 meV per atom), hcp Cd (space group P6_3/mmc) and trigonal Se (space group P3_121).", "Magnetism: no moments survive from a start with parallel spins. Tb's 4f moment is left out, since its 4f electrons are held in the core.", "Band gap (r²SCAN+rVV10): 2.61 eV, indirect, from Γ to the zone-boundary point k = (0, 1, 0). The least direct gap is 2.64 eV, at Γ. Here k is in the reciprocal axes of the conventional cell."]}, "run_times": {"this_calculation": ["Our DFT code, r²SCAN+rVV10 single point, 2 runs (12 atoms): 13 s (120 k-points) and 18 s (24 k-points, spin-polarised) on 4 vCPUs (AMD EPYC).", "Our DFT code, r²SCAN+rVV10 relaxation (12 atoms, 24 k-points, 6 steps): 20 s on 4 vCPUs (AMD EPYC).", "Our DFT code, r²SCAN+rVV10 single point with band energies (12 atoms, 24 k-points, bands at 49 k-points): 8 s on 16 vCPUs (Intel Xeon).", "Our DFT code, r²SCAN+rVV10 single point with band energies (12 atoms, 24 k-points, bands at 8 k-points): 24 s on 4 vCPUs (AMD EPYC).", "Together these used 7.1 vCPU-minutes."]}}